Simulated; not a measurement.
{"formula": "CH6MnN10", "space_group": "P2_1/c", "property": "electric field gradients and quadrupole couplings", "method": {"name": "r²SCAN+rVV10", "program": "dft", "known_error": "In our tests on 74 crystals, none a known magnet or with a U, 83 quadrupole couplings lay typically 10% from the measured ones, but small ones can be far off, and in four salts with nearly degenerate d orbitals Fe's Mössbauer splittings were mostly 1.6 to 3 times too large."}, "notes": ["The gradients are for atoms at rest. Vzz is the tensor's principal value of largest size. A coupling is the size of eQVzz/h, for the isotope's tabulated quadrupole moment Q (Stone, IAEA, INDC(NDS)-0833, 2021). A site's number counts its element's sites in the structure's order.", "The gradients are those of the magnetic state, whose order, uneven filling of the orbitals or slight distortion can give a site a gradient or an asymmetry that the structure's symmetry forbids. Where it makes a site's atoms differ, the largest is given. An NQR line leaves out the hyperfine field of that order, which would split it.", "Our tests had no ²H, and no ¹⁴N in a molecule. Where water or a CH₃, NH₃ or NH₄ group turns, a measured coupling is an average, and can be far smaller.", "The remaining notes are on the crystal's structure and ground state.", "r²SCAN makes azides too stable beside N₂. So an azide can seem stable though the real one would release energy by giving off N₂.", "Without a U, the gap in r²SCAN+rVV10 of a compound with moments on an open d shell can be several times too narrow.", "r²SCAN+rVV10 can choose the wrong magnetic order, or give one to a crystal that really has none."], "caution": "The crystal's structure or ground state is in some doubt; see the notes after the results.", "structure": {"cell": {"a": 6.05, "b": 6.921, "c": 18.27, "beta": 101.86}, "sites": [["Mn", "4e", 0.1329, 0.2441, 0.3829], ["C", "4e", 0.3978, 0.2107, 0.666], ["N", "2a", 0, 0, 0], ["N", "2c", 0, 0, 0.5], ["N", "4e", 0.034, 0.5363, 0.2665], ["N", "4e", 0.0722, -0.0098, 0.4452], ["N", "4e", 0.1102, 0.0665, 0.2852], ["N", "4e", 0.1554, 0.0824, 0.9857], ["N", "4e", 0.1752, 0.5003, 0.3196], ["N", "4e", 0.2292, 0.6941, 0.6448], ["N", "4e", 0.3686, 0.7503, 0.6142], ["N", "4e", 0.4951, 0.7331, 0.9], ["N", "4e", 0.491, 0.1937, 0.4167], ["H", "4e", 0.2366, 0.1371, 0.6484], ["H", "4e", 0.3485, 0.6875, 0.3841], ["H", "4e", 0.3714, 0.1465, 0.1873], ["H", "4e", 0.4574, 0.6003, 0.9194], ["H", "4e", 0.3984, 0.195, 0.0572], ["H", "4e", 0.5112, 0.1275, 0.7084]], "relaxed_in": "r²SCAN+rVV10", "starting_structure": "a measured one from the Crystallography Open Database"}, "values": {"sites": {"Mn": {"Vzz_1e21_V_per_m2": -0.64, "asymmetry": 0.62, "Vzz_axis": "towards a neighbouring N", "isotope": "55Mn", "quadrupole_coupling_size_MHz": 5.08, "highest_NQR_line_MHz": 1.43}, "C": {"Vzz_1e21_V_per_m2": 4.24, "asymmetry": 0.02}, "N1": {"Vzz_1e21_V_per_m2": -0.95, "asymmetry": 0.3, "isotope": "14N", "quadrupole_coupling_size_MHz": 0.471, "highest_NQR_line_MHz": 0.388}, "N2": {"Vzz_1e21_V_per_m2": -1.09, "asymmetry": 0.19, "isotope": "14N", "quadrupole_coupling_size_MHz": 0.537, "highest_NQR_line_MHz": 0.428}, "N3": {"Vzz_1e21_V_per_m2": -0.95, "asymmetry": 0.3, "isotope": "14N", "quadrupole_coupling_size_MHz": 0.468, "highest_NQR_line_MHz": 0.386}, "N4": {"Vzz_1e21_V_per_m2": 4.25, "asymmetry": 0.29, "isotope": "14N", "quadrupole_coupling_size_MHz": 2.1, "highest_NQR_line_MHz": 1.73}, "N5": {"Vzz_1e21_V_per_m2": 3.77, "asymmetry": 0.4, "isotope": "14N", "quadrupole_coupling_size_MHz": 1.87, "highest_NQR_line_MHz": 1.58}, "N6": {"Vzz_1e21_V_per_m2": 4.3, "asymmetry": 0.36, "isotope": "14N", "quadrupole_coupling_size_MHz": 2.13, "highest_NQR_line_MHz": 1.79}, "N7": {"Vzz_1e21_V_per_m2": 4.92, "asymmetry": 0.18, "isotope": "14N", "quadrupole_coupling_size_MHz": 2.43, "highest_NQR_line_MHz": 1.93}, "N8": {"Vzz_1e21_V_per_m2": 3.85, "asymmetry": 0.26, "isotope": "14N", "quadrupole_coupling_size_MHz": 1.9, "highest_NQR_line_MHz": 1.55}, "N9": {"Vzz_1e21_V_per_m2": -1.01, "asymmetry": 0.11, "isotope": "14N", "quadrupole_coupling_size_MHz": 0.501, "highest_NQR_line_MHz": 0.389}, "N10": {"Vzz_1e21_V_per_m2": 1.94, "asymmetry": 0.16, "isotope": "14N", "quadrupole_coupling_size_MHz": 0.957, "highest_NQR_line_MHz": 0.755}, "N11": {"Vzz_1e21_V_per_m2": 4.84, "asymmetry": 0.22, "isotope": "14N", "quadrupole_coupling_size_MHz": 2.39, "highest_NQR_line_MHz": 1.93}, "H1": {"Vzz_1e21_V_per_m2": 2.69, "asymmetry": 0.08, "isotope": "2H", "quadrupole_coupling_size_MHz": 0.186, "highest_NQR_line_MHz": 0.143}, "H2": {"Vzz_1e21_V_per_m2": 2.77, "asymmetry": 0.02, "isotope": "2H", "quadrupole_coupling_size_MHz": 0.191, "highest_NQR_line_MHz": 0.144}, "H3": {"Vzz_1e21_V_per_m2": 2.74, "asymmetry": 0.08, "isotope": "2H", "quadrupole_coupling_size_MHz": 0.189, "highest_NQR_line_MHz": 0.146}, "H4": {"Vzz_1e21_V_per_m2": 2.94, "asymmetry": 0.02, "isotope": "2H", "quadrupole_coupling_size_MHz": 0.203, "highest_NQR_line_MHz": 0.153}, "H5": {"Vzz_1e21_V_per_m2": 2.73, "asymmetry": 0.01, "isotope": "2H", "quadrupole_coupling_size_MHz": 0.189, "highest_NQR_line_MHz": 0.142}, "H6": {"Vzz_1e21_V_per_m2": 2.73, "asymmetry": 0.08, "isotope": "2H", "quadrupole_coupling_size_MHz": 0.189, "highest_NQR_line_MHz": 0.145}}}, "ground_state": {"method": "r²SCAN+rVV10", "program": "dft", "energy_above_hull_meV_per_atom": 297, "magnetic_order": "antiferromagnetic"}, "notes_on_the_results": {"notes": ["By Löwdin's projections, Mn's d orbitals hold 5.24 electrons, and dxy + dx²−y² − (dxz + dyz)/2 − dz² is 0.00, with z along the axis of Vzz. These counts move charge from anions to cations, so they compare only between sites with like neighbours, and to about 0.03 electron. A positive imbalance makes Vzz more positive, but uneven p orbitals, which aren't counted, often outweigh it.", "The remaining notes are on the crystal's structure and ground state.", "Its volume ends 7% smaller than in the measured structure from which it began."]}, "run_times": {"this_property": ["r²SCAN+rVV10 single point with electric field gradients (144 atoms, 24 k-points, spin-polarised): 2.2 min on 16 vCPUs (AMD EPYC).", "r²SCAN+rVV10 single point (144 atoms, 24 k-points, spin-polarised): 3.1 min on 16 vCPUs (AMD EPYC).", "Together these used 85 vCPU-minutes."]}}